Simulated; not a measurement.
{"formula": "Ag2CdSnS4", "space_group": "Pc", "property": "surface energy and band edges", "of": {"face": "(0 1 0)", "termination": "AgCdS2, with SnS at 1.08 Å beneath it as cut"}, "method": {"name": "r²SCAN+rVV10 on a slab, with HSE06 for the band edges that are marked so", "program": "dft", "known_error": "In our tests on ten faces, ionisation energies were on average 0.4 eV off in HSE06 and 0.8 in r²SCAN, and up to 1.1 and 1.7 too low (MgO), and seven faces' affinities 0.3 and 0.4 eV off on average, and up to 0.9 and 1.2; the surface energy is untested."}, "notes": ["The cut breaks 3.6 Ag–S (2.55 Å) and 3.6 Cd–S (2.54 Å) bonds per nm², for the two new faces together.", "The slab is bare and stoichiometric. A learned potential (PET-OMat) chose its cut and starting positions, from which r²SCAN+rVV10 relaxed it, with its middle held. A reconstruction may have been missed.", "The values leave out spin–orbit coupling.", "The remaining notes are on the crystal's structure and ground state.", "r²SCAN+rVV10 puts Cu's and Ag's filled d levels too high, so such a compound's gap is typically 0.6 to 1.1 eV too narrow, and can close."], "values": {"surface_energy_J_per_m2": 0.39, "ionisation_energy_eV": 6.01, "electron_affinity_eV": 5.12, "ionisation_energy_hse06_eV": 6.45, "electron_affinity_hse06_eV": 4.86, "gap_at_face_eV": 0.89, "tensile_surface_stress_averaged_over_directions_N_per_m": 0.3, "outer_atoms_move_out_from_slab_middle_A": {"Cd": -0.7, "Ag": -0.65, "S": {"least": 0.04, "greatest": 0.29}}}, "structure": {"cell": {"a": 6.73, "b": 7.037, "c": 10.608, "beta": 129.5}, "sites": [["Ag", "2a", 0, 0.1566, 0], ["Ag", "2a", 0.2629, 0.3293, 0.7515], ["Cd", "2a", 0.7474, 0.324, 0.2448], ["Sn", "2a", 0.4981, 0.1742, 0.4981], ["S", "2a", 0.1353, 0.3306, 0.2552], ["S", "2a", 0.3736, 0.1474, 0.9961], ["S", "2a", 0.6271, 0.3324, 0.7421], ["S", "2a", 0.8579, 0.1781, 0.5]], "relaxed_in": "r²SCAN+rVV10", "starting_structure": "a calculated one from the Open Quantum Materials Database", "slab": {"atoms": 48, "thickness_A": 21.1, "surface_cell": {"a": 6.73, "b": 8.19, "gamma": 89.9}}}, "ground_state": {"method": "r²SCAN+rVV10", "program": "dft", "energy_above_hull_meV_per_atom": 6, "magnetic_order": "none"}, "run_times": {"this_property": ["The learned potential PET-OMat, first guess at the structure, which DFT may not use (16 atoms): 16 s on 4 vCPUs (AMD EPYC).", "The learned potential PET-OMat, screening and relaxations of candidate slabs, 5 runs (at most 128 atoms): from 27 s (1 face) to 8.1 min (16 faces) on 16 vCPUs, summing to 15 min.", "r²SCAN+rVV10 relaxation in a fixed cell, 2 runs (12 k-points, cell with vacuum, 5 steps): 35 s (32 atoms) and 60 s (48 atoms) on 16 vCPUs (AMD EPYC).", "r²SCAN+rVV10 single point, 25 runs: from 13 s (16 atoms, 100 k-points) to 3.4 min (48 atoms, 72 k-points, cell with vacuum) on 16 vCPUs (AMD EPYC), summing to 30 min.", "r²SCAN+rVV10 single point (32 atoms, 6 k-points, cell with vacuum): 36 s on 4 vCPUs (AMD EPYC).", "r²SCAN+rVV10 single point with band energies (48 atoms, 20 k-points, bands at 20 k-points, cell with vacuum): 93 s on 16 vCPUs (AMD EPYC).", "r²SCAN+rVV10 single point with band energies (16 atoms, 54 k-points, bands at 1 k-point): 26 s on 4 vCPUs (AMD EPYC).", "HSE06 single point (16 atoms, 54 k-points): 37 s on 32 vCPUs (AMD EPYC).", "HSE06 single point (32 atoms, 6 k-points, cell with vacuum): 99 s on 16 vCPUs (AMD EPYC).", "Together these used 14 vCPU-hours.", "These runs were for 8 cuts of its faces together."]}}